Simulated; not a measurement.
{"film": "amorphous Ga–Zn oxide (Ga:Zn = 1:1)", "defect": "an oxygen vacancy", "method": "Plane-wave PAW DFT in VASP 6.6.1, with the potentials In_d, Ga_d_GW, Zn, O and H, at 450 eV, in a periodic amorphous cell of about 72 metal atoms, made self-consistent at the one k-point (¼, ¼, ¼). Each run begins with a rough one in PBEsol, which in a charged cell gives a BRMIX warning, as it starts from neutral atoms. Every run is a single point at a structure that r²SCAN relaxed in our DFT code, in a cell that a learned potential had quenched. A defect's structure is a minimum from a search about one site. It needn't be the lowest there, nor its charge the stable one. The cell has one defect for about 100 O, and a uniform background cancels any charge. Its O are matched to the perfect film's by the least movement, which also names any vacant site, and a distance from the defect is from the nearest of that site and its H. r²SCAN and LAK are meta-GGAs, and HSE06 is a screened hybrid. A hyperfine coupling, as ESR or ENDOR sees it, is between the cell's one unpaired electron and a nucleus, with the atoms at rest, scalar relativity and no spin–orbit coupling. It has an isotropic (Fermi contact) part and a dipolar one, and its principal values include both. The core's polarisation is included for O, and left out for the metals. The nuclear g-factors are 5.586 for ¹H, −0.758 for ¹⁷O, 1.231 for ¹¹⁵In, 1.344 for ⁶⁹Ga and 0.350 for ⁶⁷Zn, from PySCF's table. An atom's spin is that within its own sphere, so the atoms' spins add up to less than one, and H's small sphere holds only about 37% of a neutral H atom's. The spread is the share of the atoms over which the spin lies, by the participation ratio of their spins' sizes. The pattern's standard deviation is that in field of all the ESR lines together, resolved splittings included, from the couplings of all the cell's In, Ga and H, taken as those isotopes, over all directions, at a g of 2 and in a much greater field. It isn't one line's width, and where one nucleus gives most of it, ESR may see separate lines. In, Ga and Zn count as bonded to O within 2.65, 2.35 and 2.5 Å, and to H within 2.45, 2.2 and 2.25, and H to O within 1.3. Sites with no such form, which can be most of them, give no value. Two sites that lead to one form count once, and a quantity is over those that have it in all its methods.", "film's_making": "The film is modelled by 8 cubic, periodic and stoichiometric cells of 162 atoms, with no surface and no hydrogen of their own. A learned potential cooled each from a melt, at 10 K/ps from 1,900 to 700 K, at no pressure. r²SCAN relaxed the cells to zero pressure, though a cube keeps a shear stress of about 1 GPa, and aged them: it put a vacancy (neutral, and +2) or a proton at each O, or a hydride beside each metal atom, relaxed, undid that and relaxed again, and kept any form that was over 0.04 eV lower with no O–O or metal–metal bond. A wider search can still find lower ones. A sputtered or ALD film isn't made so, and its structure may differ.", "known_errors": "Such a form is almost never the stable one, and many sites have none. Of about 2,100, 99% lay over the mean of the two neighbouring charges in HSE06, and a neutral H atom by 1.7 to 3.2 eV. In eight small radicals in r²SCAN, each element's largest principal values were on average within 3% of those of PySCF with all electrons. In another, whose spin lies in a p orbital of O, r²SCAN's isotropic part there was 50% too large, and HSE06's 4%. At a Zn with spin in its d shell, the core's term that is left out can exceed the isotropic coupling. In six defects' cells in r²SCAN, four k-points moved the largest isotropic coupling by at most 3%, though in three the gap closed, so a larger cell, which wasn't tried, might not hold the electron so. LAK's and HSE06's values are at r²SCAN's structure, and would differ at their own. No second code has repeated a film.", "lab_check": "Against the largest principal values at ten nuclei, of interstitial Zn in ZnSe, H in CaF₂, muonium in MgO and the radicals ZnH, GaO and InO, HSE06's median miss was 5%, with eight within 30%, which passes our bars of 15% and three quarters. r²SCAN's was 5%, and LAK's 6%. But the only Ga and In among them, in GaO and InO, were 46 and 68% too small in HSE06, 30 and 44% in r²SCAN, and 10 and 12% in LAK. We found no measured coupling of a vacancy, or in a film.", "summary_of": "Hyperfine couplings", "density_g/cm³": 5.17, "cells": 8, "the standard deviation of the whole ESR pattern at charge +1, in mT": {"values": 37, "how_many_of_those_are_of_a_form_that": {"lies over another that a wider search found at its site": 6, "is shallow in r²SCAN, and may ionise in a larger cell": 2, "relaxes to another structure in HSE06": 1}, "mean": {"r²SCAN": 66.0, "LAK": 67.5, "HSE06": 68.1}, "standard_deviation": {"r²SCAN": 42.6, "LAK": 44.5, "HSE06": 44.0}, "least": {"r²SCAN": 2.7, "LAK": 2.1, "HSE06": 2.1}, "most": {"r²SCAN": 166.9, "LAK": 175.2, "HSE06": 173.3}}, "⁶⁷Zn's isotropic coupling at the metal with the most spin at charge +1, in MHz": {"values": 9, "how_many_of_those_are_of_a_form_that": {"is shallow in r²SCAN, and may ionise in a larger cell": 1, "lies over another that a wider search found at its site": 2}, "mean": {"r²SCAN": 357, "LAK": 355, "HSE06": 364}, "standard_deviation": {"r²SCAN": 133, "LAK": 138, "HSE06": 135}, "least": {"r²SCAN": 138, "LAK": 128, "HSE06": 140}, "most": {"r²SCAN": 622, "LAK": 630, "HSE06": 637}}, "⁶⁹Ga's isotropic coupling at the metal with the most spin at charge +1, in MHz": {"values": 28, "how_many_of_those_are_of_a_form_that": {"lies over another that a wider search found at its site": 4, "is shallow in r²SCAN, and may ionise in a larger cell": 1, "relaxes to another structure in HSE06": 1}, "mean": {"r²SCAN": 2038, "LAK": 2094, "HSE06": 2104}, "standard_deviation": {"r²SCAN": 881, "LAK": 923, "HSE06": 907}, "least": {"r²SCAN": 804, "LAK": 794, "HSE06": 836}, "most": {"r²SCAN": 4176, "LAK": 4385, "HSE06": 4338}}}